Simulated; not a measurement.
{"formula": "La2Pd3CuP4", "space_group": "P-4m2", "property": "optical response and colour of a metal", "method": {"name": "r²SCAN", "program": "dft", "known_error": "In our tests on 21 metals, its reflectance near 633 nm missed the measured one by 4 percentage points in the median, but by 19 to 28 in copper, TiN and AuAl₂, and in an earlier test by 38 in VN."}, "notes": ["The spectrum is that of independent particles, without local fields or spin–orbit coupling. The free electrons' damping isn't calculated, but taken as 0.1 eV. The transitions between bands are smeared by 0.1 eV, and their lifetimes, which would smooth peaks and dips, are left out.", "A reflectance is a flat surface's at normal incidence, and the colour is that of its mirror reflection in daylight. They and ε are means over polarisations. The film is free-standing and has that mean ε, and the sunlight is AM1.5G. The sphere is far smaller than the wavelength, and a value for a range is a mean over photon energy. The dip is the lowest clear local minimum from 390 to 750 nm, and its place is only rough.", "r²SCAN misplaces the f levels of La, so the transitions from or to them are unreliable.", "The lowest plasmon is taken as the first energy at which ε₁ rises through zero with an ε₂ under 2, or under 5 if that zero is sharp. The strongest peak of energy loss can lie far higher. Over 8 eV ε₁ often grazes zero, so the plasmon can be many eV wide, and another zero could have counted. Its energy hasn't been tested against measurement."], "values": {"unscreened_plasma_energy_of_free_electrons_eV": 3.48, "least_unscreened_plasma_energy_over_polarisations_eV": 2.5, "polarisation_of_plasmon_and_onset": "across c", "lowest_plasmon_eV": 15.95, "interband_onset_eV": null, "reflectance_percent": {"450 nm": 44, "550 nm": 43, "633 nm": 38, "650 nm": 37}, "permittivity_at_633_nm": {"ε1": 5.6, "ε2": 11}, "dip_in_reflectance": {"wavelength_nm": 660, "reflectance_percent": 37}, "interband_ε2": {"0.5 eV": 52, "0.75 eV": 47, "1 eV": 27, "1.25 eV": 18, "1.5 eV": 12, "2 eV": 11, "3 eV": 13, "5 eV": 7.4}, "colour_CIELAB": {"L*": 71, "a*": -3, "b*": -2, "C*": 4}, "sunlight_absorbed_by_an_opaque_piece_percent": 49, "daylight_through_a_10_nm_film_percent": 32, "width_of_hyperbolic_range_eV": 0.0, "absorption_of_a_small_sphere_in_water_um2_per_um3": {"400 to 700 nm": 15, "700 to 1350 nm": 8.9}, "mean_interband_ε2_from_800_to_2500_nm": 30}, "structure": {"cell": {"a": 4.316, "c": 9.546}, "sites": [["La", "2g", 0, 0.5, 0.2518], ["Pd", "1a", 0, 0, 0], ["Pd", "2g", 0, 0.5, 0.6126], ["Cu", "1b", 0.5, 0.5, 0], ["P", "1c", 0.5, 0.5, 0.5], ["P", "1d", 0, 0, 0.5], ["P", "2g", 0, 0.5, 0.8701]], "relaxed_in": "r²SCAN", "starting_structure": "a calculated one from the Alexandria database"}, "ground_state": {"method": "r²SCAN", "program": "dft", "energy_above_hull_meV_per_atom": 36, "magnetic_order": "none"}, "notes_on_the_results": {"notes": ["The free electrons' plasma energy is 3.48 eV (3.9 across c and 2.5 along c). The plasmon is given for light polarised across c, where the crystal conducts best. That polarisation's ε₁ first rises through zero at 1.67 eV, but with an ε₂ of 11 that is too damped to count as a plasmon. The lowest zero that is sharp, or has little loss, is the plasmon at 15.95 eV.", "Up to 8 eV, the mean ε₂ of the transitions between bands has a local peak of 14 at 2.4 eV. For light polarised across c, the ε₂ of the transitions between bands is already over 1 at 0.3 eV, the lowest energy that is looked at, so no onset is given. A clear window, in which it stays under 1 just above the plasmon, is looked for only where the plasmon lies under 5 eV.", "Between 0.5 and 5 eV, a small sphere of it in water absorbs with its most prominent peak at 1.66 eV, where its cross-section for each volume is 14 μm² per μm³ and ε is −0.20 + 11i for the polarisation that absorbs most. By 5 eV that cross-section has risen further, to 51. The sphere's plasmon needs ε₁ near −3.5 and a small ε₂.", "From 6.45 eV to 7.37 eV, ε₁ is negative for one polarisation and positive for another, and that is the widest of several such stretches. But to count as hyperbolic it has to be larger in size than ε₂ in both, and no such range is 0.05 eV wide. Within that stretch it comes nearest at 7.09 eV, where ε is −0.47 + 7.1i across c and 0.46 + 7.2i along c."]}, "run_times": {"this_property": ["r²SCAN single point with independent-particle optics (10 atoms, 384 k-points, 192-point k-mesh for the optics, 150 bands, k·p interpolation between the k-points): 1.8 min on 4 vCPUs (AMD EPYC)."]}}